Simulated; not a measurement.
{"formula": "Na3Cd2FeO6", "space_group": "C2/m", "property": "refractive index and optical absorption", "method": {"name": "r²SCAN+U by independent particles, moved to HSE06's gap, without excitons, local fields, phonons or spin–orbit coupling", "program": "dft", "known_error": "We have no test on magnets, and in our tests on 54 other crystals with direct gaps over 1.2 eV, it missed the refractive index measured below the gap by 3% on average."}, "notes": ["The onsets share the error of HSE06's gap. In our tests on 44 magnetic insulators of 3d metals, HSE06 missed the measured gap, mostly an edge of absorption, by 0.7 eV on average, and was usually too wide.", "The remaining notes are on the crystal's structure and ground state.", "In our tests on oxides, the gap in r²SCAN with a U missed measured ones by 0.5 eV on average, and was about as often too wide as too narrow.", "r²SCAN+U can choose the wrong magnetic order, or give one to a crystal that really has none."], "caution": "Some of these results are doubtful; see the notes after them.", "structure": {"cell": {"a": 5.59, "b": 9.649, "c": 5.654, "beta": 109.89}, "sites": [["Na", "2a", 0, 0, 0], ["Na", "4g", 0, 0.3372, 0], ["Cd", "4h", 0, 0.1673, 0.5], ["Fe", "2d", 0, 0.5, 0.5], ["O", "4i", 0.288, 0, 0.7001], ["O", "8j", 0.2107, 0.3588, 0.7116]], "relaxed_in": "r²SCAN+U (U = 2.5 eV on Fe)", "starting_structure": "a calculated one from the Alexandria database"}, "values": {"refractive_index_at_long_wavelengths": 2.36, "electronic_permittivity": 5.56, "refractive_index_at_589_nm": 2.94, "refractive_index_at_589_nm_by_polarisation": {"perpendicular to the ab plane": 2.55, "along a": 3.0, "along b": 3.24}, "birefringence_at_long_wavelengths": 0.258, "birefringence_at_589_nm": 0.692, "abbe_number": null, "onset_of_direct_absorption_at_1_per_μm_eV": 2.0, "onset_above_band_gap_eV": 0.15, "onset_of_direct_absorption_at_10_per_μm_eV": 2.22, "direct_absorption_at_589_nm_per_μm": 4.1, "efficiency_of_an_ideal_solar_cell_0.5_μm_thick_by_direct_absorption_percent": 20.8}, "ground_state": {"method": "r²SCAN+U", "program": "dft", "energy_above_hull_meV_per_atom": 24, "magnetic_order": "antiferromagnetic"}, "notes_on_the_results": {"notes": ["Every transition is moved up by 1.04 eV, which makes the least direct gap 1.97 eV, as in HSE06. The band gap in HSE06 is 1.85 eV, and without phonons nothing is absorbed between the two.", "The transition across r²SCAN+U's least direct gap is forbidden or nearly so: its Kane energy 2|p|²/m is under 0.01 eV. The first transition at that point whose mean Kane energy is 1 eV or more lies 2.27 eV higher.", "The polarisations' onsets lie close together: their spread, from where one reaches 1 per μm to where all do, is 0.07 eV.", "Up to 9 eV, the mean ε₂, smoothed by 0.1 eV, has peaks of 7.4 at 3.2 eV, 5.4 at 4.5 eV and 3.3 at 6.6 eV.", "Light of 589 nm lies above the direct gap, so the index there is the real part of a complex one, which we haven't tested and which can change fast with the wavelength. The mean index rises by 0.0967 from 656 to 486 nm, for an Abbe number of 20.2, which doesn't count, since the crystal absorbs at or near those wavelengths.", "Sunlight (AM1.5G) offers 18.3 mA/cm² above the band gap of 1.85 eV, of which a film 500 nm thick on a mirror, with no reflection at its front, absorbs 14.7 by direct transitions. With only the radiative loss of a perfect absorber with that gap, a film's efficiency would be 20.8%. That is as uncertain as the absorption near the edge.", "The shift exceeds the gap that it corrects, so the strength of the absorption near the edge is uncertain. Where that absorption is strong, the index is uncertain too, even at long wavelengths. In a magnet one shift for all transitions is crude, and those within an ion's own shell, which colour many such crystals, are missing."]}, "run_times": {"this_property": ["HSE06 single point with band energies (24 atoms, 32 k-points, bands at 9 k-points, spin-polarised): 85 s on 16 vCPUs (Intel Xeon).", "r²SCAN+U single point with independent-particle optics (24 atoms, 144 k-points, 72-point k-mesh for the optics, 195 bands, k·p interpolation between the k-points, spin-polarised): 92 s on 16 vCPUs (AMD EPYC).", "r²SCAN+U single point with independent-particle optics (24 atoms, 144 k-points, 1 k-point for the optics, 41 empty bands, spin-polarised): 1.9 min on 16 vCPUs (Intel Xeon).", "Together these used 78 vCPU-minutes."]}}